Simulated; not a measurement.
{"material": "amorphous Ga₂₅As₁₃Sb₇Se₅₅", "family": "selector and phase-change alloys", "design": {"base": "Se", "second": "Sb", "second_percent": 7, "third": "Ga", "third_percent": 25, "fourth": "As", "fourth_percent": 13}, "nominal_atomic_percent": {"As": 13.0, "Ga": 25.0, "Sb": 7.0, "Se": 55.0}, "method": "A learned potential (a NEP) cooled 6 melts of about 100 atoms (starting temperature 1200 K) at 0.7 K/ps, under 0.3 GPa, and another, PET-MAD, annealed them. r²SCAN+rVV10 then relaxed each glass's atoms and volume at 0 K. The melts were cooled under a load, which was chosen to bring six trial glasses near their measured densities. So fast a quench leaves more disorder than a real glass has, and the composition may really crystallise or unmix. VASP then calculated the cells in r²SCAN+rVV10 at one k-point, without spin. A cell counts as relaxed if no force is over 0.15 eV/Å. A learned potential proposes how the ions follow a strain or a field, and directions in which it slides are pinned. That can leave one cell's modulus a fifth too high. The moduli are Voigt's averages, an upper bound. Neighbours are counted within 0.4 Å of the sum of their covalent radii but not across four-membered rings, and their means are over the atoms. The mean bond length averages each kind of bond's median. The formation energy is from the elements' crystals and molecules, whose runs had their own cutoff and k-meshes, with no correction. The electrons' responses are plain r²SCAN's. The spectrum is of independent electrons on a finer mesh, with the empty bands raised by HSE06's shift. Tauc's line is fitted where α is 100,000 to 400,000 per cm. The index is at 1550 nm, from that spectrum alone. The index leaves out the defects' absorption, below the Tauc gap or under 0.25 eV in r²SCAN. A nearly gapless cell's index can be a fifth from the others'.", "check_against_measurements": {"summary": "Against measurements on chalcogenide films and glasses, this method's mean error, and its root-mean-square error in a change, were: density 3% low and 4% (32 cases, and 1 with no value); Young's modulus 14% low and 20% (32 cases); index 7% high and 11% (18 cases); dielectric constant κ 4% high and 24% (8 cases, and 2 with no value); Tauc gap 22% low and 29% (27 cases). Over amorphous materials of all sorts, they were 1% high and 2% for 50 bond lengths, and 1% high and 13% for 53 coordination numbers. Between like materials the Tauc gap did no better than predicting no change. There were too few cases to judge dielectric constant κ. No formation energy or thermal conductivity was compared.", "properties": {"density": {"bar": "met", "least_change_taken_as_resolved": "10%"}, "Young's modulus": {"bar": "missed, with an error in a change of 20%, against a bar of 13% and 44% for predicting no change", "least_change_taken_as_resolved": "22%"}, "refractive index": {"bar": "missed, with an error in a change of 11%, against a bar of 3.5% and 22% for predicting no change", "least_change_taken_as_resolved": "13%"}, "mean bond length": {"bar": "missed, with an error in a change of 2.7% among films, against a bar of 2% and 22% for predicting no change", "least_change_taken_as_resolved": "4%"}, "mean coordination number": {"bar": "missed, with an error in a change of 13% (15% among films), against a bar of 10% and 69% for predicting no change", "least_change_taken_as_resolved": "17%"}}, "failed": {"Tauc gap, between like materials": "an error in a change of 29%, against a bar of 9% and 24% for predicting no change"}}, "remarks": ["Tauc's line is fitted to the cells' mean r²SCAN spectrum of independent electrons, raised by that much, where α is 100,000 to 400,000 cm⁻¹."], "density_g_per_cm3": {"mean": 4.846, "standard_error": 0.017, "cells": 6}, "youngs_modulus_gpa": {"mean": 28.354, "standard_error": 0.543, "cells": 6}, "refractive_index": {"mean": 2.888, "standard_error": 0.028, "cells": 4}, "static_dielectric_constant": {"mean": 15.784, "standard_error": 0.497, "cells": 2}, "tauc_gap_ev": {"mean": 1.458, "standard_error": 0.085, "cells": 4}, "mean_coordination": {"mean": 2.967, "standard_error": 0.013, "cells": 6}, "mean_bond_length_angstrom": {"mean": 2.474, "standard_error": 0.003, "cells": 6}, "formation_energy_ev_per_atom": {"mean": -0.392, "standard_error": 0.005, "cells": 6}, "reuss_lower_bound_on_youngs_modulus_gpa": 25.888, "neighbours": {"As": {"As": {"number": 0.949, "median_distance_angstrom": 2.513}, "Ga": {"number": 0.218, "median_distance_angstrom": 2.473}, "Sb": {"number": 0.256, "median_distance_angstrom": 2.755}, "Se": {"number": 1.628, "median_distance_angstrom": 2.427}}, "Ga": {"As": {"number": 0.113, "median_distance_angstrom": 2.473}, "Sb": {"number": 0.033, "median_distance_angstrom": 2.681}, "Se": {"number": 3.86, "median_distance_angstrom": 2.435}}, "Sb": {"As": {"number": 0.476, "median_distance_angstrom": 2.755}, "Ga": {"number": 0.119, "median_distance_angstrom": 2.681}, "Sb": {"number": 0.095, "median_distance_angstrom": 2.961}, "Se": {"number": 2.452, "median_distance_angstrom": 2.664}}, "Se": {"As": {"number": 0.385, "median_distance_angstrom": 2.427}, "Ga": {"number": 1.755, "median_distance_angstrom": 2.435}, "Sb": {"number": 0.312, "median_distance_angstrom": 2.664}}}, "spectrum": {"note": "Near and below the gap it includes the defect states that so fast a quench leaves.", "photon_energy_ev": [0.5, 1.0, 1.5, 2.0, 2.5, 3.0, 3.5, 4.0, 4.5], "epsilon_2": [0.877, 1.3, 0.977, 2.08, 4.415, 6.612, 8.286, 9.378, 9.787]}, "notes_on_the_results": {"remarks": ["Cell 1 gave no response to a field. Its gap in r²SCAN is under 0.25 eV, which is too narrow for a finite field.", "Cell 2 gave no response to a field. Its ε∞ was very uneven or far too large, as a level in the gap can make it, and is left out.", "HSE06's highest filled and lowest empty levels at Γ, which may be a defect's, lie 0.55, 0.59, 1.09, 1.58 eV apart in the cells. It puts the six levels on each side of the gap 0.43 eV further apart, on average, than r²SCAN does.", "The cells' own indices are 2.847, 2.964, 2.898, 2.844, and those cells' mean density is 4.854 g/cm³."]}, "run_times": ["melt and quench on a learned NEP in LAMMPS, and an anneal on PET-MAD-S 1.6, 6 runs (98 to 102 atoms): 1,111 to 1,185 s each on 4 vCPUs (AMD EPYC).", "r²SCAN+rVV10 relaxation in VASP, 6 runs (98 to 102 atoms): 462 to 1,043 s each on 16 vCPUs (AMD EPYC, Intel Xeon).", "r²SCAN response to a field in VASP, with no result: 143 s on 16 vCPUs (AMD EPYC).", "r²SCAN+rVV10 elastic constants in VASP, 6 runs (98 to 102 atoms): 813 to 1,466 s each on 16 vCPUs (AMD EPYC, Intel Xeon).", "HSE06 levels in VASP, 4 runs (98 to 102 atoms): 184 to 199 s each on 16 vCPUs (AMD EPYC).", "r²SCAN optical spectrum in VASP, 4 runs (98 to 102 atoms): 494 to 749 s each on 16 vCPUs (AMD EPYC).", "r²SCAN response to a field in VASP, 3 runs (98 to 102 atoms): 1,745 to 3,174 s each on 16 vCPUs (AMD EPYC).", "r²SCAN+rVV10 force constants in VASP, 3 runs (98 to 102 atoms): 468 to 591 s each on 16 vCPUs (AMD EPYC, Intel Xeon)."]}